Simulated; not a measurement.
{"step": "AlHCl* → AlCl* + H*", "face": "γ-TiAl(110)", "about": "Part of a network of reactions for the thermal atomic layer deposition of TiAl on itself. The slab was cut from the crystal at rev-vdW-DF2's lattice (a = 2.808, c = 4.064 Å), and is 8.4 Å thick, with its lowest 57% of atoms held and Al outermost. Its indices are those of the usual four-atom cell, whose a is √2 times that one. In rev-vdW-DF2 it had the lowest surface energy, by only 1 to 3%, of 8 endings of 5 low-index faces that aren't polar, each in its smallest cell, at chemical potentials midway between those of the film's equilibria with its two neighbouring solids. In rev-vdW-DF2's tests of this slab with Cl, CO and an adatom, a finer k-mesh than the energies' moved an energy of adsorption by up to 0.02 eV (1.3%), a wider cell (where the site was the same) by 0.02 eV (1.4%), and more held layers by 0.09 eV (6.0%), where the percentages are of those energies' mean size. The film is taken to be this form of the crystal, though it may grow in another, or be amorphous. The clean slab has no moment in rev-vdW-DF2, but r²SCAN+rVV10 has a magnetic state that is 5 meV an atom lower, which isn't used.", "method": "Plane-wave PAW DFT in our DFT code. rev-vdW-DF2 made the structures and vibrations, from starts that learned potentials proposed, and r²SCAN+rVV10, optB88-vdW and RPBE are single points on those structures. optB88-vdW is close kin to rev-vdW-DF2, so their agreement shows little, and RPBE has no dispersion, so it binds large fragments too weakly. A star marks what is adsorbed. Each fragment is alone in its cell on a clean face, where a film that grows is crowded and rough. Energies are electronic, with no zero-point energy unless they say so. The slab is Al48Ti36, with its lowest 48 atoms held, in a cell of 1.37 nm² by 25 Å, with a dipole correction. Its k-mesh is 2×2 shifted for structures and 3×3 for energies, which are extrapolated from a Gaussian smearing of 0.2 eV. Each energy had a search for lower electronic states. rev-vdW-DF2's also tested for a magnet, and the other methods have spin only where it found one. Wavenumbers are with the slab held still, so by the reduced mass the stretch of a bond to one of its atoms is too low, by up to about half where that atom is much the lighter. Reactants and products are each at their lowest found, and apart, from runs that aren't among those timed here. Atoms count as bonded within 1.22 times the sum of their covalent radii plus 0.1 Å, and hollows of different stacking aren't told apart.", "search": "The learned potential PET-MAD began 18 scans and 40 guesses with the bonds half made, and refined the lowest, which it also tried at 24 other places. Another learned potential climbed from 32 copies of the lowest tops. DFT tried 2 of the lowest paths, and a lower one may exist. Moves between sites and conformers are taken to be faster than the step. One calculator jumped between all these structures, which is the likely cause of any warning on its trajectory's energy.", "known_errors": ["Against 15 barriers of small molecules on Ru, Rh, Ir and NiAl, derived from measurements (three are those of functionals that match molecular beams, one of them RPBE), the mean absolute error was 0.41 eV (46% of the mean size) in rev-vdW-DF2, 0.50 (55%) in r²SCAN+rVV10, 0.35 (39%) in optB88-vdW and 0.16 (18%) in RPBE. On average rev-vdW-DF2 put the 7 from the gas 0.56 eV (77%) too low, the 5 splittings on the surface 0.29 eV (31%) too low and the 3 recombinations 0.28 eV (22%) too high. In rev-vdW-DF2, 29 differences between them of over 0.2 eV (0.87 on average) were 58% off, and 86% had the right sign. So rev-vdW-DF2 missed our pass mark (0.2 eV and 25%, with differences under 50% off and 85% right in sign). RPBE met it. Trends between faces are barely tested. No measured case had a halogen, a precursor or a large ligand, or was on Mo or a silicide.", "In all 26 whole reactions that were checked against tabulated enthalpies (of metal halides, carbonyls and RuO₄), all four methods put the way from the gaseous precursor to the film too far uphill, by a mean 1.6 to 1.9 eV a molecule (47% to 57% of the mean size). Their spread doesn't show this error, and how it's shared among the steps is unknown.", "A random 162 steps were searched again on PET-MAD alone, about three times as hard and from another seed. In rev-vdW-DF2 its top was over 0.1 eV lower (about 14% of a typical barrier) in 24, and that much higher in 11. Only 10 of the lower ones were converged saddles that lead to the products, and those were at most 0.5 eV lower.", "As a test of the program alone, VASP made r²SCAN+rVV10 single points on the same structures for 1099 steps of smaller fragments without spin. Its barriers differed from our DFT code's by a mean 0.004 eV (0.6% of their mean size), and by at most 0.03."], "outcome": "In DFT a rough band between a minimum of the reactants and one of the products showed no saddle above both, so the top is the highest minimum on it.", "top_above_the_reactants_eV": {"rev-vdW-DF2": 0.06, "r²SCAN+rVV10": 0.09, "optB88-vdW": 0.1, "RPBE": 0.15, "range": "0.09 eV, of values near zero (0.04 eV without RPBE)"}, "reaction_energy_eV": {"rev-vdW-DF2": -0.51, "r²SCAN+rVV10": -0.55, "optB88-vdW": -0.47, "RPBE": -0.42, "range": "0.13 eV, 27% of their mean size (0.08 eV without RPBE)", "signs": "agree"}, "rates": {"about": "By transition-state theory, at kT/h over the highest in free energy of the top and the two sides, with no tunnelling, diffusion or count of equivalent paths. Where two fragments meet, a constant is per site, and is to be multiplied by both coverages. The adsorbate's atoms vibrate harmonically on a rigid slab, with imaginary modes and those under 50 cm⁻¹ raised to that, which understates the entropy of what is loosely bound.", "°C": [200, 300, 400], "forward": {"rev-vdW-DF2_zero_point_change_to_the_top_eV": -0.04, "rev-vdW-DF2_prefactor_over_the_top_at_300_°C_per_s": "2.5e+13", "log10_rate_constant_per_s": {"rev-vdW-DF2": [13.0, 13.1, 13.1], "r²SCAN+rVV10": [12.7, 12.9, 13.1], "optB88-vdW": [12.6, 12.9, 13.0], "RPBE": [12.1, 12.4, 12.6], "range": [0.9, 0.7, 0.5], "range_without_RPBE": [0.4, 0.2, 0.1]}}, "backward": {"rev-vdW-DF2_zero_point_change_to_the_top_eV": -0.03, "rev-vdW-DF2_prefactor_over_the_top_at_300_°C_per_s": "1.7e+13", "log10_rate_constant_per_s": {"rev-vdW-DF2": [7.3, 8.3, 9.1], "r²SCAN+rVV10": [6.6, 7.9, 8.8], "optB88-vdW": [7.4, 8.5, 9.3], "RPBE": [7.3, 8.4, 9.2], "range": [0.8, 0.6, 0.5], "range_without_RPBE": [0.8, 0.6, 0.5]}}}, "in_rev-vdW-DF2": {"apart": {"AlHCl*": "Al to 4 Al and 1 Ti; H to 1 Al", "AlCl*": "Al to 4 Al and 1 Ti", "H*": "H to 1 Al and 2 Ti"}, "along_the_path": {"before": {"eV_against_the_top_on_the_structures_mesh": 0.0, "parting_Al1–H3_Å": 1.85, "bonded": "Al to 2 Al and 2 Ti; H to 1 Ti"}, "top": {"eV_against_the_top_on_the_structures_mesh": 0.0, "parting_Al1–H3_Å": 1.85, "bonded": "Al to 2 Al and 2 Ti; H to 1 Ti"}, "after": {"eV_against_the_top_on_the_structures_mesh": -0.56, "parting_Al1–H3_Å": 4.36, "bonded": "Al to 4 Al and 1 Ti; H to 1 Al and 2 Ti"}}, "at_the_top": {"bonds_to_the_slab_Å": {"Al1–Al(s)": [2.61, 2.62], "Al1–Ti(s)": [2.66, 2.79], "H3–Ti(s)": [1.85]}, "own_bonds_Å": {"Al1–Cl2": 2.12, "Al1–H3": 1.85}, "bader_charge_e": -0.89, "bader_charges_e": {"Al1": 0.62, "Cl2": -0.81, "H3": -0.7}, "work_function_eV": {"clean": 4.29, "with_it": 4.63}, "d_band_centre_of_the_bonded_atoms_when_clean_eV": 1.13, "largest_move_of_a_slab_atom_Å": 0.3, "wavenumbers_cm-1": "42 45 126 171 209 260 522 779 1297", "structure_Å": "Al1 0.00 0.00 1.17; Cl2 0.03 -0.03 3.30; H3 0.11 -1.78 0.66; Ti(s) 0.02 -1.33 -1.13; Ti(s) -0.01 1.43 -1.23; Al(s) 2.33 0.12 -0.02; Al(s) -2.32 0.09 -0.01"}}, "notes": ["Another path has a saddle in rev-vdW-DF2, at +0.34 eV from this top."], "run_times": ["a search for a fragment's poses with the learned potential PET-MAD (87 atoms): 218 s on 16 vCPUs (Intel Xeon).", "a search for a step's saddles with the learned potential PET-MAD (87 atoms): 1,086 s on 16 vCPUs (AMD EPYC).", "rev-vdW-DF2 search for a saddle and its ends in our DFT code, with the learned potential PET-MAD choosing the steps (87 atoms): 915 s on 16 vCPUs (AMD EPYC).", "rev-vdW-DF2 relaxation of a slab in our DFT code (84 atoms): 24 s on 16 vCPUs (AMD EPYC).", "rev-vdW-DF2 single point on a slab in our DFT code, with a search for lower electronic states, 3 runs (84 to 87 atoms): 22 to 314 s each on 16 vCPUs (AMD EPYC).", "r²SCAN+rVV10 single point on a slab in our DFT code, with a search for lower electronic states, 2 runs (84 to 87 atoms): 85 to 154 s each on 16 vCPUs (AMD EPYC).", "optB88-vdW single point on a slab in our DFT code, with a search for lower electronic states, 2 runs (84 to 87 atoms): 35 to 46 s each on 16 vCPUs (AMD EPYC).", "RPBE single point on a slab in our DFT code, with a search for lower electronic states, 2 runs (84 to 87 atoms): 26 to 43 s each on 16 vCPUs (AMD EPYC).", "searches for saddles and their ends with a learned potential, and not DFT (87 atoms): 20 s on one shared H100.", "rev-vdW-DF2 force constants of an adsorbate by finite differences in our DFT code (87 atoms): 245 s on 16 vCPUs (AMD EPYC)."]}